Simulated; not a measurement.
{"material": "amorphous SiO₂/largely crystalline HfO₂ with an oxide layer of 75% Ga and 25% Sn", "family": "dipole layers between amorphous silica and largely crystalline hafnia", "design": {"dopant": "Ga", "codopant": "Sn", "share": 25}, "added_cations_1e14_per_cm2": {"Ga": 5.44, "Sn": 1.81}, "method": "Learned potentials made this structure. NEP89 quenched the two films, and PET-MAD relaxed them, and then, with every mass set to 25 u, melted the middle of the stack at 5000 K, held it at 3200 K for 4.5 ps, cooled it to 1400 K in 9 ps and then to 100 K, and relaxed it. r²SCAN in our DFT code at 500 eV (PAW, Γ point, dipole correction) then relaxed it for up to 12 steps, towards 0.12 eV/Å. Atoms tagged 0 stayed where the potentials put them, and those tagged 2 moved as one body. The undoped stacks' and crystalline oxides' values were calculated beforehand in our DFT code, with the same PAW files. A threshold shift is the vacuum step of a blank, which is the same stack with a layer of HfO₂, less this stack's.", "check_against_measurements": {"summary": "This method missed its check against measured shifts twice. At first, against the stack with no layer, only three of La, Al, Y, Mg and Sc had the right sign, where four were asked. The blank was brought in after that, and Ti, Ta, Sr and three lanthanides were tried, the last with Y standing in for them in the melt. Differences between layers were then 0.32 V off (root mean square), where 0.25 was allowed and predicting no change gives 0.44. Against the blank, ten of the 11 shifts were too negative, and two of the three measured as positive weren't reproduced. The most negative shift was about twice the largest reported for it, and for the four new elements with negative measured shifts, differences were no better than predicting none. So the check supports a large change's direction, and not its size. Most measured doses are unknown, and two values are inferred from abstracts. The other elements, and the gap, thickness and energy, are unchecked.", "properties": {"threshold shift": {"bar": "missed, with differences between layers 0.32 V off, where 0.25 was allowed and predicting no change gives 0.44, and two of three measured positive shifts not reproduced", "least_change_taken_as_resolved": "0.75 V"}}}, "limits": "There is no silicon channel, gate metal or fixed charge, and the layer was put at the interface by hand. The potentials have no explicit long-range electrostatics. PET-MAD's energies favour large dipoles more than r²SCAN's do, so it probably exaggerates differences between layers. The slab's free faces can set its gap. The melt's height is fixed by an assumed volume for each oxide, which the added thickness mostly repeats.", "zero_of_the_shifts": "The blank only adds HfO₂ to HfO₂, which should shift nothing, yet its vacuum step lies 0.26 ± 0.05 V from that of the stack with no layer, for an unknown cause. So the zero of these shifts is unsure by about that much, and those from the blank were mostly more negative than the measured ones.", "cells": 119, "threshold_shift_V": {"mean": 0.078, "standard_error": 0.067}, "added_thickness_angstrom": {"mean": 2.213, "standard_error": 0.021}, "slab_gap_r2SCAN_plus_HSE06_opening_eV": {"mean": 4.174, "standard_error": 0.072}, "energy_per_cation_from_crystalline_oxide_eV": {"mean": 0.467, "standard_error": 0.034}, "single_cells_shifts_V": [1.53, -0.1, 0.17, 0.72, -0.01, 0.73, 0.19, -0.18, 0.15, -0.6, 0.71, -0.71, 0.57, -0.96, -1.12, -0.41, -0.72, -0.03, -0.17, 0.18, 0.76, -0.39, -0.28, 1.68, -0.77, 0.57, -1.04, 0.22, -0.35, -1.11, 0.6, -1.03, 0.35, 0.39, -0.7, 0.18, -0.14, 0.56, 0.65, 0.85, -0.66, 1.13, 1.4, 1.9, 0.77, -0.39, -0.84, -0.15, 0.7, 0.58, 0.56, 1.09, -0.65, -0.71, 0.4, -0.44, 0.05, -0.2, 0.11, -0.54, -0.02, -0.46, 1.11, 0.35, 0.91, 0.47, 0.13, 0.98, 0.92, -0.42, -0.91, -0.4, -1.43, -0.34, 0.38, 1.29, 0.47, -0.2, 0.46, 0.31, 0.62, 0.79, -1.39, -0.34, 0.33, -0.91, 0.82, 0.81, 0.42, 0.48, 0.08, -0.41, -0.52, -0.43, 0.55, 1.16, 0.37, -0.02, 1.89, -0.17, -0.0, -0.75, 0.33, -1.65, 0.3, 0.0, -0.81, 0.51, 0.56, -1.17, -0.51, -0.96, 0.96, -0.13, -0.31, 0.45, -0.14, 0.8, -0.97], "report": "Means over 119 cells, each ± its standard error. Learned potentials melted, quenched and relaxed them, and r²SCAN relaxed their middles further.\nLeft out: 9 because the gap was under 0.2 eV.\nThreshold shift from the blank: +0.08 ± 0.07 V. Single cells scatter by 0.73 V, with quartiles of −0.43, +0.11 and +0.57 V.\nThat is a dipole of +0.03 ± 0.02 D for each added cation, counted positive where the hafnia's side is positive.\nFrom the stack with no layer, the shift would be +0.34 ± 0.07 V. The check against measurements didn't settle which zero is better.\nFormal ionic charges on the same atoms, with no electronic screening, would give −0.50 ± 0.48 V from the blank.\nIn 4 of the cells, HSE06 at fixed atoms moves the shift by +0.02 ± 0.02 V. That isn't included.\nNo measured shift was compared for Ga.\nNo measured shift was compared for Sn.\nGa: effective coordination number 4.1, with Ga–O bonds of 1.87 Å. Of its oxygens, 36% also bind Si and 59% Hf. Its depths have a standard deviation of 1.9 Å.\nSn: effective coordination number 4.8, with Sn–O bonds of 2.03 Å. Of its oxygens, 35% also bind Si and 53% Hf. Its depths have a standard deviation of 1.9 Å.\nAgainst the stack with no layer, Si–O–Si bridges change by −2.1 ± 0.2 a cell, and oxygens on just one Si by +4.4 ± 0.4. Against the blank, whose HfO₂ itself opens about two bridges, they change by −0.0 ± 0.2 and +0.3 ± 0.4.\nCells with an O–O bond: 4.\nThickness added to the stack with no layer: +2.21 ± 0.02 Å. The melt was held 2.22 Å taller, by an assumed 30.6 Å³ for each added cation with its oxygen, so this thickness mostly repeats an input.\nGap of the whole slab: 4.17 ± 0.07 eV, against 5.10 in the blank. It is r²SCAN's mean of 3.11 eV, plus the 1.07 eV that HSE06 adds in 4 of the cells.\nIn r²SCAN the highest filled state lies 94% on O, with 28% in the two unmelted outer layers. In r²SCAN the lowest empty state lies 57% on O, 24% on Sn, 8% on Ga, 8% on Hf, with 4% in the two unmelted outer layers. A state's shares are as our DFT code divides it among the atoms, and another division would give other shares.\nEnergy to take in a cation from Ga₂O₃ (space group 12, relaxed in r²SCAN in VASP) and SnO₂ (space group 136, relaxed in r²SCAN in VASP): +0.47 ± 0.03 eV. It includes what the fast quench leaves in the glass.\nr²SCAN's root mean square force on the melted atoms was 0.20 eV/Å before it relaxed them. The largest force left in a cell has a median of 0.10 eV/Å, and is at most 4.02.", "run_times": ["melt and quench of 2 cells with the learned potential PET-MAD, 64 runs (165 atoms): 4,170 to 7,216 s each on 4 vCPUs (AMD EPYC).", "r²SCAN relaxation in our DFT code, 128 runs (165 atoms): 129 to 1,462 s each on 16 vCPUs (AMD EPYC, Intel Xeon).", "HSE06 single point in our DFT code, 4 runs (165 atoms): 573 to 1,313 s each on 16 vCPUs (AMD EPYC, Intel Xeon)."]}